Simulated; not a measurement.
{"material": "amorphous Ge₁₄Te₈₆", "nominal_atomic_percent": {"Ge": 14.0, "Te": 86.0}, "how_its_cells_were_made": "A learned potential (a NEP) cooled 6 melts of about 100 atoms (starting temperature 1200 K) at 0.7 K/ps, under 0.3 GPa, and another, PET-MAD, annealed them. VASP, in r²SCAN+rVV10 without spin, then relaxed each glass's atoms and volume at 0 K. The melts were cooled under a load, which was chosen to bring six trial glasses near their measured densities. So fast a quench leaves more disorder than a real glass has, and the composition may really crystallise or unmix.", "cells": 6, "density": {"method": "The volume that VASP's r²SCAN+rVV10 gave after the learned potential's quench.", "known_error": "It was about 4% under the measured density in 32 chalcogenide glasses and films.", "g_per_cm3": 5.53}, "thermal_conductivity": {"method": "Calculated by the harmonic theory of Allen and Feldman, in r²SCAN+rVV10 without spin, by our plane-wave PAW DFT code. That relaxed each cell's atoms again at its volume, to 0.003 eV/Å, and found its force constants by perturbation theory, at 300 eV and Γ. They were interpolated to 4×4×4 wavevectors, with the long-ranged forces of the Born charges. Those forces are left out in cells 1, 3 and 4, where the filled and empty levels at that k-point, which may be a defect's, lie within 0.5 eV, and the levels there are smeared by 0.05 eV. A mode's diffusivity sums its couplings to the others by the heat flux, and we gave that sum's delta function a Gaussian's standard deviation of 0.26 meV, which is four spacings of the lower half of the modes. The modes have Bose–Einstein statistics, and the structure is frozen at every temperature. Anharmonicity, the long free paths of sound waves, any electrons' heat and a film's interfaces are left out.", "known_error": "It usually reads low, and it failed its check on changes. For about 35 chalcogenide glasses and films at room temperature, it gave a median of about 0.75 of the measured value, and 0.6 to 1.15 for eight in ten. Most bulk selenides read about 0.7, as did Ge₂Sb₂Te₅, the best-measured film, while one laboratory's films and two Te-rich glasses mostly read high. It followed the changes among bulk Ge–Ga–Se glasses, but among like tellurides it did worse than assuming none. Other temperatures are unchecked, and many such glasses soften or crystallise below 600 K.", "numerical_tests": "In tests on about ten chalcogenide cells, another k-point moved the value at 300 K by up to 4%, and the recommended 500 eV by about 1% at most. Leaving out the Born charges' forces lowered it by 2 to 6%. VASP's force constants, with our own sum, gave 7% more in one cell. Twice the atoms moved GeSe₂'s by −1 ± 3%.", "cautions": ["Some of these results are doubtful; see the notes after them."], "at_300_k_w_per_m_k": 0.13, "its_standard_error_over_the_cells": 0.004, "by_cell_at_300_k_w_per_m_k": {"1": 0.146, "2": 0.127, "3": 0.132, "4": 0.133, "5": 0.12, "6": 0.121}, "thermal_diffusivity_at_300_k_mm2_per_s": 0.115, "by_temperature_w_per_m_k": {"100 K": 0.123, "150 K": 0.127, "200 K": 0.129, "250 K": 0.129, "300 K": 0.13, "400 K": 0.13, "500 K": 0.13, "600 K": 0.13}, "notes_on_the_results": {"cautions": ["In cell 1, some interpolated modes away from Γ are imaginary, and are left out.", "Cell 1: It had an imaginary mode of 5.5 cm⁻¹ at Γ, and was pushed along that and relaxed again."]}}, "minimum_thermal_conductivity": {"method": "Cahill and Pohl's formula, for comparison, with the speeds of sound from Voigt's averages of VASP's r²SCAN+rVV10 elastic constants. For those a learned potential proposed how the ions follow a strain.", "known_error": "It reads high. For about 35 chalcogenides, the value at 300 K was a median 1.3 times the measured one, and 1.1 to 2.1 for eight in ten. Such cells' Young's moduli average about 14% under the measured ones, so the speeds are probably a little low.", "longitudinal_and_transverse_speeds_km_per_s": [2.15, 1.15], "at_300_k_w_per_m_k": 0.23, "at_high_temperature_w_per_m_k": 0.23}, "thermodynamics": {"method": "Our harmonic sums over the same r²SCAN+rVV10 modes of our DFT code, at constant volume.", "known_error": "They weren't checked against measurements. They leave out anharmonicity, expansion, the glass transition and the configurational entropy.", "heat_capacity_j_per_g_k": {"100 K": 0.172, "150 K": 0.19, "200 K": 0.197, "250 K": 0.201, "300 K": 0.203, "400 K": 0.205, "500 K": 0.206, "600 K": 0.207}, "vibrational_entropy_at_300_k_j_per_k_and_mole_of_atoms": 50.0, "zero_point_energy_mev_per_atom": 17.9}, "vibrations": {"method": "Our sums over the same harmonic r²SCAN+rVV10 modes and Allen–Feldman diffusivities of our DFT code, with the cells pooled. A participation ratio is 1 where all atoms share a mode's energy equally.", "known_error": "They weren't checked against measurements. In four cells of various glasses, VASP's wavenumbers agreed within about 5 cm⁻¹ (root mean square). So small a cell describes the lowest band poorly, and overstates a localised mode's participation ratio.", "columns": ["per cent of the modes", "their mean diffusivity in mm²/s", "per cent of the conductivity at 300 K", "their mean participation ratio at Γ", "per cent of the infrared intensity at Γ, by the Born charges of cells 2, 5 and 6"], "by_wavenumber_per_cm": {"0 to 20": [4.0, 0.425, 15.2, 0.43, 1.6], "20 to 40": [13.6, 0.246, 29.6, 0.49, 6.0], "40 to 60": [16.6, 0.17, 25.1, 0.48, 11.3], "60 to 80": [16.9, 0.119, 17.7, 0.44, 15.6], "80 to 100": [10.5, 0.07, 6.4, 0.28, 15.8], "100 to 120": [5.2, 0.031, 1.4, 0.13, 10.9], "120 to 140": [7.7, 0.032, 2.1, 0.16, 9.3], "140 to 160": [7.7, 0.021, 1.4, 0.13, 7.8], "160 to 180": [6.8, 0.011, 0.6, 0.08, 4.2], "180 to 200": [3.0, 0.003, 0.1, 0.04, 3.9], "200 to 220": [4.2, 0.006, 0.2, 0.04, 8.5], "220 to 240": [3.3, 0.005, 0.1, 0.04, 4.2], "240 to 260": [0.4, 0.003, 0.0, 0.03, 0.9], "280 to 300": [0.1, 0.0, 0.0, 0.02, 0.0]}}, "dielectric_response": {"method": "Perturbation theory in r²SCAN+rVV10 by our DFT code, on one shifted k-point, with the ions' part from the harmonic modes at Γ. One soft mode can dominate that part in a cell, so these are medians over cells 2, 5 and 6.", "known_error": "These weren't checked against measurements, and defect levels in a quenched cell's gap can inflate them. In 99 chalcogenide cells the electronic constant was a median 6% above that of a method in VASP, and the static one 9%. In cells 2, 5 and 6, the program warned that the k-points may be too few for this response.", "electronic_dielectric_constant": 18.4, "static_dielectric_constant": 37.8, "mean_born_charges_e": {"Ge": 2.05, "Te": -0.33}}, "run_times": ["r²SCAN+rVV10 relaxation, perturbation theory and Allen–Feldman sums in our DFT code, 3 runs (100 atoms): 3,372 to 7,110 s each on 16 vCPUs (AMD EPYC).", "r²SCAN+rVV10 relaxation, perturbation theory with a field and Allen–Feldman sums in our DFT code, 3 runs (100 atoms): 3,415 to 3,634 s each on 16 vCPUs (AMD EPYC)."]}